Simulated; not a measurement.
{"formula": "Sc5Sn2As", "space_group": "I4/mcm", "property": "magnetic moments under pressure", "method": {"name": "r²SCAN, from cells of slightly less and more volume with the shape and atoms relaxed, at 0 K", "program": "dft", "known_error": "In our tests of r²SCAN on three strongly magnetic metals, the net moment's fall with pressure was within 12% of the measured one in two of them, but three times too small in YFe₂, and in 29 crystals whose d ln m/d ln V was 1 or more, another meta-GGA found no magnetic order in half, and typically differed by a factor of two in the rest."}, "notes": ["The values leave out spin–orbit coupling.", "The remaining notes are on the crystal's structure and ground state.", "r²SCAN can give a metal moments that are too large, or that the real one lacks, and can choose the wrong order."], "caution": "The crystal's structure or ground state is in some doubt; see the notes after the results.", "values": {"log_moment_slope_with_log_volume": 0.99, "hydrostatic_bulk_modulus_GPa": 72.1}, "structure": {"cell": {"a": 7.489, "c": 12.755}, "sites": [["Sc", "4c", 0, 0, 0], ["Sc", "16l", 0.1594, 0.6594, 0.1561], ["Sn", "8h", 0.358, 0.858, 0], ["As", "4a", 0, 0, 0.25]], "relaxed_in": "r²SCAN", "starting_structure": "a guess, made by putting other elements into a known structure and scaling its cell"}, "ground_state": {"method": "r²SCAN", "program": "dft", "energy_above_hull_meV_per_atom": 182, "magnetic_order": "ferromagnetic", "kind_of_order_is_decided_in_this_method": false}, "notes_on_the_results": {"notes": ["With 2% less and more volume (steps of 0.02 in ln V), and the shape and atoms relaxed, in the same magnetic order, the pressure changes by +1.50 and −1.39 GPa, which is a bulk modulus of 72.1 GPa. Each 1% of volume changes a by 0.18% and c by 0.64%.", "The integral of the spin density's size, which is 0.34 μB per atom, changes by −1.93% when squeezed and by +2.03% when stretched, so d ln m/d ln V is 0.99. The net moment changes by −0.045 and +0.048 μB per formula unit.", "The remaining notes are on the crystal's structure and ground state.", "The magnetic order is undecided, since the lowest states are too close to rank with confidence."]}, "run_times": {"this_property": ["r²SCAN relaxation in a fixed cell, 7 runs (16 atoms, 245 k-points, spin-polarised): from 36 s (1 step) to 73 s (3 steps) on 16 vCPUs (Intel Xeon), summing to 6.8 min."]}}